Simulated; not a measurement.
{"formula": "CaFeAl4", "space_group": "Pmma", "property": "orbital make-up of the electronic states", "method": {"name": "r²SCAN, with Löwdin's projections of the states", "program": "our DFT code", "known_error": "In our tests on 61 crystals, our DFT code and VASP agreed within 0.05 eV on a centre and 1 point on a share nine times in ten, but another choice of orbitals often changes a share by 10 to 60% of itself, and typically moves a centre by 0.1 eV, or by 0.3 for an early metal's d and 0.7 for a metal's p."}, "notes": ["Our DFT code projects the states on free atoms' orbitals, made orthogonal by Löwdin's method, and our own script averages over energy, so counts and shares are approximate.", "A shell's centre is the mean energy of the middle 80% of its filled states, over all its element's atoms, and its marks are the means around their 10% and 90% points. Its count includes its share of the bonds, so a formally empty shell has one too.", "Energies are from the Fermi level, and states are counted down to −12 eV, or −17 for Al 3p. A shell may have gaps between its marks, so its centre is a mean and needn't be a level. Weight in a distant band can pull a mark far out, and the centre too.", "Densities of states are of both spins, and are converged to about 5%, except beside narrow peaks and in dips. Those at the Fermi level are averaged over about 0.1 eV, so beside a steep edge they take in its tail.", "The rest of the states lies in shells that aren't named, such as most elements' outer s, or in no orbital, as between the atoms. Most metals' empty p shells aren't projected on, so their neighbours' counts and shares take in part of that weight.", "The empty d shell of Ca is projected on for the shares, and not for the counts.", "The d shell of Ca is wide enough to take in part of the neighbours' states, so its weight at the Fermi level can be too high.", "The remaining notes are on the crystal's structure and ground state.", "r²SCAN puts the magnetic metals Cr, Fe and Co too low in energy beside many of their compounds, so one that has been made can seem unstable, most of all where that element is among its competing phases.", "r²SCAN can give a metal moments that are too large, or that the real one lacks, and can choose the wrong order."], "values": {"filled_shells": {"Fe 3d": {"electrons_per_atom": 7.1, "centre_eV": -2.03, "lower_mark_eV": -3.7, "upper_mark_eV": -0.6}, "Al 3p": {"electrons_per_atom": 2.4, "centre_eV": -3.16, "lower_mark_eV": -7.3, "upper_mark_eV": -0.7}}, "states_at_the_fermi_level_per_eV_per_atom": 0.29, "mean_states_per_eV_per_atom_in_ranges_from_the_fermi_level": {"−1.5 to 0 eV": 0.59, "−0.3 to 0 eV": 0.42, "0 to 0.3 eV": 0.27, "0 to 1.5 eV": 0.36}, "shares_at_the_fermi_level_percent": {"Al 3p": 39, "Fe 3d": 39, "Ca 3d": 11, "the rest": 11}, "states_at_the_fermi_level_per_eV_per_atom_of_its_element": {"Ca 3d": 0.2, "Fe 3d": 0.68, "Al 3p": 0.17}}, "structure": {"cell": {"a": 7.865, "b": 3.877, "c": 6.998}, "sites": [["Ca", "2e", 0.25, 0, 0.3883], ["Fe", "2e", 0.25, 0, 0.8165], ["Al", "2a", 0, 0, 0], ["Al", "2f", 0.25, 0.5, 0.0491], ["Al", "4j", 0.0665, 0.5, 0.7048]], "relaxed_in": "r²SCAN", "starting_structure": "a calculated one from the Alexandria database"}, "ground_state": {"method": "r²SCAN", "program": "our DFT code", "energy_above_hull_meV_per_atom": 49, "magnetic_order": "antiferromagnetic"}, "notes_on_the_results": {"notes": ["Within 1.5 eV of the Fermi level the density of states, per eV and atom and averaged over about 0.1 eV, is highest (0.69) at −0.75 eV. Within 1.5 eV of the Fermi level it is lowest (0.22) at +0.45 eV."]}, "run_times": {"this_property": ["Our DFT code, r²SCAN single point with density of states, 2 runs (24 atoms, 135 k-points, 765-point k-mesh for the density of states, spin-polarised): 60 to 62 s each on 16 vCPUs (AMD EPYC).", "Of these, the runs added for the analysis of the shells (methods run: r²SCAN) used 16 vCPU-minutes.", "Of these, the runs added for the analysis of the Fermi level (methods run: r²SCAN) used 17 vCPU-minutes.", "A calculation may also rest on runs that weren't added for it."]}}